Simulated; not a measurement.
{"property": "adsorption energy", "adsorbate": "NbCl5", "adsorbate_name": "niobium pentachloride", "adsorbate_formula": "Cl5Nb", "surface": "bare Rh(111)", "series": ["Adsorption of the compounds MCl5 on bare Rh(111), changing the central atom M", "Adsorption of NbCl5 on the close-packed faces of bare metals, changing the metal"], "definition": "The energy of the slab with one adsorbate, less those of the relaxed clean slab and the free adsorbate, so that a negative one means binding. It has no zero-point, thermal or spin–orbit term.", "method": "Plane-wave PAW DFT, with a dipole correction and Gaussian smearing of 0.2 eV, extrapolated to none. r²SCAN+rVV10 relaxed the slabs at a cutoff of 570 eV with a shifted 2×2 mesh, and their energies are single points with a Γ-centred 3×3 mesh. rev-vdW-DF2 and vdW-DF2 each relaxed the lowest structure and its references again, with no search of its own (so a looser form may be lower in it) and with the slab scaled to its own lattice, at 510 eV (570 for vdW-DF2). The free adsorbate is in a box, at Γ with 0.01 eV of smearing. The DFT code's cutoffs are the middle of a smooth edge, and its single points have its search for lower electronic states. The slab's runs have no spin, though r²SCAN+rVV10 would lower the clean one's free energy at this smearing by 0.10 eV by making it magnetic, which is probably an artefact.", "slab": "The slab was cut from the bulk crystal, with 4 atomic layers. The lowest 2 are held at the bulk's places. Its cell has 64 Rh, and one adsorbate on one side, which is 1.01 per nm².", "search": "The learned potential PET-MAD with D3 and another learned potential proposed poses from 208 starts and 48 further moves. DFT took a few steps in 12 trials, and went on to relax 5. The search was for the whole molecule, and didn't look for its reactions, whose products may lie much lower. Starts were put in contact, so a barrier may lie between the gas and a structure here.", "known_errors": "Against 16 measured energies of NH₃ and small organic molecules on Cu, Ag, Au and Pt, r²SCAN+rVV10 failed our check. It missed them by 0.22 eV on average (31% of their mean), always binding too strongly, and changes between like cases by 0.22 eV (42%). The other methods' errors in the energies were 11% in rev-vdW-DF2, 34% in vdW-DF2 and 55% in RPBE (4 cases). None of those adsorbates had Cl or Nb. Against the RPA on its own structures, on Cu, Ru, Mo and TiN, r²SCAN+rVV10 bound molecules more strongly by 0.42 eV on average (44%, in 38 cases), and atoms and radicals by 0.45 eV (12%, in 17). rev-vdW-DF2 did so by 21% and 13%. In 70 random cases, two searches that were at least as thorough as this one differed by over 0.05 eV in five (by up to 1.2 eV, or about 50%), and in a sixth only one of them found a minimum with the molecule whole. So a lower structure is missed in a few per cent or more. In 25 cases, 1.3 to 2 times the area moved the energy by 0.02 eV on average (1%), and 0.19 at most. On ten metallic faces two more held layers moved CO's and O's energies by 0.06 eV on average (2%), and by 0.13 at most.", "adsorption_energy_eV": {"r²SCAN+rVV10": -4.02, "rev-vdW-DF2": -3.4, "vdW-DF2": -1.99}, "agreement": "The 3 functionals agree on the sign. They span 2.03 eV, or 50% of r²SCAN+rVV10's value.", "lower_product_from_another_start": {"about": "So in r²SCAN+rVV10 the whole adsorbate is at best metastable. The barrier to this wasn't calculated and may be high, and other products may lie lower.", "binding": "It is split into Cl4Nb (bonded to the surface's Rh) and Cl (bonded to the surface's Rh). Within the adsorbate 1 Nb–Cl bond opened.", "energy_from_the_same_zero_eV": {"r²SCAN+rVV10": -4.41, "rev-vdW-DF2": -3.75, "vdW-DF2": -2.43}}, "log10_of_the_desorption_rate_per_s": {"about": "Only an estimate, which takes the binding energy for the barrier. Its prefactor of 1e16 per second is assumed, and could be off by two or three powers of ten. Each 0.1 eV of error in the energy is about another, and r²SCAN+rVV10 mostly binds too strongly, so the true rate is probably higher, and may lie outside the range. A reaction may come first.", "150 °C": {"r²SCAN+rVV10": -32, "range_over_the_functionals": [-32, -8]}, "300 °C": {"r²SCAN+rVV10": -19, "range_over_the_functionals": [-19, -1]}}, "in_r²SCAN+rVV10": {"geometry": {"about": "A bond here is a distance within 0.4 Å of the sum of two covalent radii, or 0.3 Å with H.", "binding": "Its Nb is bonded to 3 Rh of the surface; 2 of its Cl are each bonded to 1 Rh of the surface; 2 of its Cl are each bonded to 2 Rh of the surface.", "bonds_to_the_surface": {"adsorbate Nb (which had bonds to 5 Cl) to surface Rh": {"ang": [2.42, 2.81, 2.87], "bond_index_ICOBI": [0.91, 0.37, 0.31]}, "adsorbate Cl (which had bonds to 1 Nb) to surface Rh": {"ang": [2.38, 2.39, 2.46, 2.46, 2.48, 2.5], "bond_index_ICOBI": [0.29, 0.28, 0.24, 0.24, 0.24, 0.23]}}, "height_of_its_lowest_Cl_over_the_outermost_Rh_ang": 2.08, "its_most_changed_bonds_free_and_adsorbed_ang": {"Nb–Cl": [[2.273, 2.643], [2.324, 2.646], [2.272, 2.407], [2.272, 2.363]]}, "largest_move_in_the_slab_but_for_H_ang": {"Rh": 0.18}, "shortest_distance_to_its_periodic_images_ang": 6.04}, "parts_of_the_energy_eV": {"straining_the_slab": 0.36, "straining_the_adsorbate": 2.73, "between_its_periodic_images_without_the_slab": -0.01, "joining_the_two_in_those_shapes": -7.1}, "rVV10's_term_within_the_whole_eV": -0.96, "bader_charges_e": {"net_on_the_adsorbate's_atoms": -0.51, "at_its_closest_bonds_before_and_after": {"adsorbate Nb (which had bonds to 5 Cl)": [2.41, 1.99], "adsorbate Cl (which had bonds to 1 Nb)": [-0.51, -0.48], "surface Rh": [-0.06, -0.17]}}, "dipole_of_the_free_adsorbate_debye": 0.01, "work_function_clean_and_covered_eV": [5.23, 5.67], "d_band_centre_of_the_clean_site_from_the_fermi_level_eV": {"Rh": -1.91}, "vibrations": {"about": "Harmonic and unscaled. The slab is fixed but for atoms bonded to the adsorbate (unless 6.5 or more times as heavy as their partner), so some modes are partly the slab's. The zero-point change is with all of it fixed. The adsorbed list has only modes with over 12% of their kinetic energy on the adsorbate. Modes against the surface are rough, and those under 100 cm⁻¹ aren't listed.", "free_per_cm": [433, 431, 396, 392, 320, 182, 182, 176, 147, 147], "adsorbed_per_cm": [355, 307, 305, 246, 245, 241, 226, 223, 197, 189, 168, 164, 160, 160, 153, 152, 143, 142, 139, 120, 117, 114, 111, 102], "change_of_zero_point_energy_on_adsorption_eV": 0.01}, "other_relaxed_structures": [{"binding": "Its Nb is bonded to 3 Rh of the surface; 3 of its Cl are each bonded to 1 Rh of the surface; 1 of its Cl is bonded to 2 Rh of the surface.", "closest_bonds": ["adsorbate Nb (which had bonds to 5 Cl) to surface Rh, 2.42 Å", "adsorbate Nb (which had bonds to 5 Cl) to surface Rh, 2.81 Å"], "energy_from_the_same_zero_eV": -3.97}, {"binding": "Its Nb is bonded to 3 Rh of the surface; 2 of its Cl are each bonded to 1 Rh of the surface; 2 of its Cl are each bonded to 2 Rh of the surface.", "closest_bonds": ["adsorbate Nb (which had bonds to 5 Cl) to surface Rh, 2.38 Å", "adsorbate Nb (which had bonds to 5 Cl) to surface Rh, 2.88 Å"], "energy_from_the_same_zero_eV": -3.96}], "structure": {"about": "In Å, from the slab's nearest atom, with z along the outward normal.", "cell_ang": [[10.714, 0.0, 0.0], [-5.357, 9.279, 0.0], [0.0, 0.0, 27.0]], "adsorbate": ["Nb 1.31 -1.46 2.01", "Cl -0.51 -3.37 1.92", "Cl 1.30 -2.02 4.30", "Cl 3.07 0.16 2.33", "Cl -0.44 0.16 2.33", "Cl 3.18 -3.33 1.93"], "nearest_atoms_of_the_slab": ["Rh 0.00 0.00 0.00", "Rh 2.72 0.00 -0.02", "Rh 1.36 -2.36 -0.23", "Rh -1.37 -2.35 -0.14", "Rh 4.10 -2.36 -0.14", "Rh 0.00 -4.68 -0.12", "Rh 2.72 -4.68 -0.13", "Rh -2.68 -4.68 -0.19", "Rh 5.41 -4.69 -0.20", "Rh -2.68 -0.02 -0.19", "Rh -1.32 2.30 -0.19", "Rh 5.40 -0.02 -0.19", "Rh 4.05 2.29 -0.19", "Rh 1.36 2.32 -0.19"]}}, "as_the_other_functionals_relaxed_it": {"rev-vdW-DF2": {"lattice_longer_by_percent": 0.6, "bond_from_its_Nb_to_Rh_ang": 2.44}, "vdW-DF2": {"lattice_longer_by_percent": 4.3, "binding": "Its Nb is bonded to 3 Rh of the surface; 3 of its Cl are each bonded to 1 Rh of the surface; 1 of its Cl is bonded to 2 Rh of the surface.", "bond_from_its_Nb_to_Rh_ang": 2.5}}, "orbital_levels_from_the_vacuum_eV": {"about": "An empty level within 1.2 eV of the vacuum is left out.", "r²SCAN+rVV10": {"free_adsorbate": {"highest_filled": -8.13, "lowest_empty": -4.95}}}, "runs_below": "They are those on the slab with its adsorbate, and any that ran out of memory. The references' had like inputs, and are left out with their warnings. The first steps were stopped after six on purpose, which the DFT code can call a failure.", "run_times": ["relaxations with a learned potential, and not DFT (70 atoms): 24 s on one shared H100.", "search for poses with the learned potential PET-MAD-S 1.6.0 and D3 (70 atoms): 667 s on 16 vCPUs (Intel Xeon).", "r²SCAN+rVV10 first steps from several poses in the DFT code, 4 runs (70 atoms): 307 to 1,718 s each on 8 vCPUs (AMD EPYC, Intel Xeon).", "r²SCAN+rVV10 relaxation, 3 runs (70 atoms): 107 to 575 s each on 8 vCPUs (AMD EPYC, Intel Xeon).", "r²SCAN+rVV10 forces at displaced structures, for vibrations, in the DFT code (70 atoms): 7,762 s on 8 vCPUs (Intel Xeon).", "run in the DFT code that needed more memory: 1,159 s on 8 vCPUs (Intel Xeon).", "r²SCAN+rVV10 single point (70 atoms): 664 s on 16 vCPUs (Intel Xeon).", "r²SCAN+rVV10 single point, 3 runs (70 atoms): 335 to 615 s each on 8 vCPUs (AMD EPYC, Intel Xeon).", "rev-vdW-DF2 relaxation, 2 runs (70 atoms): 238 to 287 s each on 8 vCPUs (Intel Xeon).", "rev-vdW-DF2 single point, 2 runs (70 atoms): 97 s each on 8 vCPUs (AMD EPYC).", "vdW-DF2 relaxation, 2 runs (70 atoms): 197 to 583 s each on 8 vCPUs (AMD EPYC, Intel Xeon).", "vdW-DF2 single point, 2 runs (70 atoms): 135 to 207 s each on 8 vCPUs (Intel Xeon)."]}